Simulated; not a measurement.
{"formula": "NiFe2O4", "space_group": "Imma", "property": "the optical frequencies, with the atoms that move in each", "method": {"name": "lattice dynamics at Γ, starting from the crystal as relaxed in PBE", "program": "our DFT code", "run_in": "PBE", "as_run": ["Our DFT code calculated the vibrations at Γ by perturbation theory in PBE, for the relaxed crystal, in its magnetic order."], "in_general": "The harmonic frequencies at the zone centre of the primitive cell are calculated in the ground state's own method and magnetic order, for a metal or an insulator. They leave out the longitudinal shift, anharmonicity and the rest of the zone, so they can't show that a crystal is stable. Against 15 or more crystals' measurements, r²SCAN's and HSE06's highest frequency was typically 2 or 3% off, more if soft. Our DFT code gives the force constants, or VASP the forces on displaced atoms, from which our own scripts take them. The scripts impose the crystal's symmetry and the acoustic sum rule, and find the modes.", "caveats": ["The ground state's runs didn't search the filling of the open d or f shell, so a state of lower energy, perhaps with a gap, may have been missed.", "The real crystal is a cubic inverse spinel, with Ni and Fe mixed on the octahedral sites. This is an ordered model of it, in Imma, whose a and b axes lie at 45° to the cube's."]}, "notes": ["Our DFT code calculated the vibrations at Γ by perturbation theory in PBE, for the relaxed crystal, in its magnetic order."], "structure": {"cell": {"a": 5.892, "b": 5.929, "c": 8.287}, "sites": [["Ni", "4a", 0, 0, 0], ["Fe", "4c", 0.25, 0.25, 0.25], ["Fe", "4e", 0, 0.25, 0.6237], ["O", "8h", 0, 0.0112, 0.2482], ["O", "8i", 0.2402, 0.25, 0.0074]], "relaxed_in": "PBE", "starting_structure": "a calculated one from the Materials Project"}, "values": {"lowest_optical_vibration_at_Γ_in_cm⁻¹": 99, "highest_vibration_at_Γ_without_the_longitudinal_shift_in_cm⁻¹": 597}, "notes_on_the_results": {"notes": ["Optical vibrations at Γ in cm⁻¹, each with the element that has the largest share of its kinetic energy: 99 (88% Fe), 106 (97% Fe), 120 (77% Fe), 132 (51% Ni), 150 (70% Ni), 180 (88% Ni), 183 (54% Fe), 189 (76% Fe), 189 (53% Fe), 192 (76% Fe), 197 (75% Fe), 261 (75% O), 265 (100% O), 277 (99% O), 289 (51% Fe), 291 (99% O), 291 (99% O), 294 (100% O), 306 (54% Fe), 307 (79% Fe), 326 (71% Fe), 337 (68% O), 340 (70% O), 351 (89% O), 357 (85% O), 365 (82% O), 401 (89% O), 412 (89% O), 415 (88% O), 421 (99% O), 430 (99% O), 520 (88% O), 521 (85% O), 525 (87% O), 528 (86% O), 530 (87% O), 537 (89% O), 591 (100% O), 597 (97% O).", "Each element's frequency in cm⁻¹, if one of its atoms moved in every primitive cell, all in step, with the other atoms held, as a root mean square over sites and directions: Ni 226, Fe 246 and O 406. The root mean square of all the frequencies at Γ, with the three acoustic ones as zero, is 344 cm⁻¹."]}, "run_times": {"this_calculation": ["Our DFT code, PBE DFPT Γ-point phonons with their ground state (14 atoms, 576 k-points, spin-polarised): 89 min on 16 vCPUs (AMD EPYC)."]}}